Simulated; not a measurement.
{"formula": "CrSbO2F6", "space_group": "P-1", "property": "band gap", "method": {"name": "HSE06, without phonons or spin–orbit coupling, but for the values that name the coupling", "program": "dft", "known_error": "In our tests on 44 magnetic insulators of 3d metals, HSE06 missed the measured gap, mostly an edge of absorption, by 0.7 eV on average, and was usually too wide."}, "notes": ["Whether the gap is direct is judged in the zone of the magnetic cell, which is twice as large as the crystal's primitive cell and folds its bands.", "Excitations within a partly filled d shell can absorb light far below this gap.", "That is with the moments along c, and is only an estimate, since a magnet's band edges may be other states in the two methods.", "The remaining notes are on the crystal's structure and ground state.", "r²SCAN+U+rVV10 can choose the wrong magnetic order, or give one to a crystal that really has none."], "structure": {"cell": {"a": 5.652, "b": 6.658, "c": 7.166, "alpha": 87.32, "beta": 68.91, "gamma": 89.77}, "sites": [["Cr", "2i", 0.1748, 0.2181, 0.2169], ["Sb", "2i", 0.3907, 0.756, 0.2575], ["O", "2i", 0.1537, 0.9646, 0.2217], ["O", "2i", 0.4576, 0.2746, 0.0382], ["F", "2i", 0.018, 0.7083, 0.908], ["F", "2i", 0.1438, 0.5591, 0.258], ["F", "2i", 0.2218, 0.7775, 0.5394], ["F", "2i", 0.2312, 0.2423, 0.4334], ["F", "2i", 0.3716, 0.0434, 0.7551], ["F", "2i", 0.3998, 0.4466, 0.7075]], "relaxed_in": "r²SCAN+U+rVV10 (U = 1 eV on Cr)", "starting_structure": "a calculated one from the Open Quantum Materials Database"}, "values": {"band_gap_eV": 2.81, "gap_type": "indirect, but nearly direct", "least_direct_gap_eV": 2.82, "band_gap_with_spin_orbit_eV": 2.81, "sizes_of_the_largest_moments_within_atomic_spheres_μB": {"Cr": 0.82}}, "ground_state": {"method": "r²SCAN+U+rVV10", "program": "dft", "energy_above_hull_meV_per_atom": 132, "band_gap_eV": 1.06, "band_gap_with_spin_orbit_eV": 1.06, "magnetic_order": "antiferromagnetic"}, "notes_on_the_results": {"notes": ["Spin–orbit coupling doesn't change the gap in r²SCAN+U+rVV10 on this structure, and so is taken not to change HSE06's."]}, "run_times": {"this_property": ["HSE06 single point (40 atoms, 18 k-points, spin-polarised): 14 min on 32 vCPUs (AMD EPYC)."]}}